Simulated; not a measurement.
{"formula": "MnAsF2", "space_group": "P2_1/m", "property": "Bader charges", "method": {"name": "r²SCAN+U+rVV10 (U = 1.7 eV on Mn), with Bader's analysis of the density", "program": "our DFT code", "known_error": "In our tests on over 100 crystals, our DFT code's and VASP's mean charges of an element differed by 0.01 e in the median, and by about 0.3 e at most, in perchlorates, where our DFT code's match a calculation with all the electrons."}, "notes": ["A Bader charge is not an oxidation state: in a salt it's usually smaller, and in an alloy it also counts how the atoms share the space.", "Our own script averages the atoms' charges, and gives any maximum of the density on a bond between two like atoms of a non-metal or metalloid to those atoms.", "The remaining notes are on the crystal's structure and ground state.", "In our tests on five chlorides and bromides, the gap in r²SCAN with a U was up to 1.5 eV too narrow. We have tested no fluoride, whose gap may be several eV too narrow.", "r²SCAN+U+rVV10 can choose the wrong magnetic order, or give one to a crystal that really has none."], "caution": "The crystal's structure or ground state is in some doubt; see the notes after the results.", "structure": {"cell": {"a": 5.694, "b": 3.381, "c": 7.672, "beta": 102.19}, "sites": [["Mn", "2e", 0.2453, 0.25, 0.4767], ["As", "2e", 0.1395, 0.25, 0.9934], ["F", "2e", 0.6039, 0.25, 0.6314], ["F", "2e", 0.868, 0.25, 0.3864]], "relaxed_in": "r²SCAN+U+rVV10 (U = 1.7 eV on Mn)", "starting_structure": "a calculated one from the Alexandria database"}, "values": {"mean_charges_e": {"Mn": 1.64, "As": 0.04, "F": -0.84}, "mean_basin_volumes_Å3": {"Mn": 10.7, "As": 31.6, "F": 15.0}}, "ground_state": {"method": "r²SCAN+U+rVV10", "program": "our DFT code", "energy_above_hull_meV_per_atom": 210, "magnetic_order": "antiferromagnetic", "kind_of_order_is_decided_in_this_method": false}, "notes_on_the_results": {"notes": ["The remaining notes are on the crystal's structure and ground state.", "The crystal's relaxation began in space group R-3m with 4 atoms in the primitive cell, and didn't keep that symmetry.", "The magnetic order is undecided, since the orders that were compared may have ended in different structures or states.", "Against the structure on which the magnetic orders were first compared, the lowest one's relaxation strains the crystal by up to 17.1% and shifts atoms by up to 0.59 Å."]}, "run_times": {"this_property": ["Our DFT code, r²SCAN+U+rVV10 single point with Bader charges (32 atoms, 72 k-points, spin-polarised): 18 min on 16 vCPUs (Intel Xeon)."]}}